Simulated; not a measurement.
{"formula": "Bi3InS6", "space_group": "R3m", "property": "relaxed structure and formation energy", "method": {"name": "r²SCAN+rVV10", "program": "dft", "known_error": "On layered crystals in our tests, it missed measured formation enthalpies by 0.08 eV per atom and volumes by 1.9% on average. Its competing phases and elements may have used any of our builds. Put on one zero, their energies agreed within 0.13 meV per atom in nine of ten, but about one magnetic run in fifty ended in another state."}, "notes": ["The values with spin–orbit coupling rest on a further run, with no atom moved. All the others leave it out. In our tests on four compounds of Pb, formation energies lay 0.12 eV per atom below measured enthalpies on average without the coupling, and 0.03 below with it.", "The hull is built from a list of measured and predicted phases of these elements, in the same method. Most of those were relaxed by a learned potential and then loosely by DFT, which in a few left the potential's cell as it was.", "Without spin–orbit coupling, which lowers free atoms of Tl, Pb, Bi and Po, the cohesive energy is too high.", "A label such as Bi1 counts that element's sites, in the structure's order.", "The formation energy is relative to rhombohedral Bi, fcc In and orthorhombic S₈.", "Its two gaps alone don't show whether spin–orbit coupling has inverted the bands.", "Without spin–orbit coupling, the gap in r²SCAN+rVV10 of a compound of Pb, Bi or Po can be far wider than the real one, as it is in PbTe and Bi₂Te₃.", "With spin–orbit coupling a gap in r²SCAN+rVV10 is usually too narrow, unless the bands are inverted, so it needn't be nearer the real one than the gap without."], "caution": "Some of these results are doubtful; see the notes after them.", "structure": {"cell": {"a": 3.96, "c": 55.661}, "sites": [["Bi", "3a", 0, 0, 0], ["Bi", "3a", 0, 0, 0.1031], ["Bi", "3a", 0, 0, 0.5041], ["In", "3a", 0, 0, 0.6022], ["S", "3a", 0, 0, 0.197], ["S", "3a", 0, 0, 0.2993], ["S", "3a", 0, 0, 0.41], ["S", "3a", 0, 0, 0.6927], ["S", "3a", 0, 0, 0.8034], ["S", "3a", 0, 0, 0.915]], "relaxed_in": "r²SCAN+rVV10", "before_relaxation": {"source": "a calculated one, made by putting other elements into a structure from the Materials Project or the Crystallography Open Database and relaxing it with the learned potential PET-OMat", "space_group": "R3m", "cell": {"a": 3.998, "c": 62.687}, "sites": [["Bi", "3a", 0, 0, 0], ["Bi", "3a", 0, 0, 0.1083], ["Bi", "3a", 0, 0, 0.5018], ["In", "3a", 0, 0, 0.6089], ["S", "3a", 0, 0, 0.1919], ["S", "3a", 0, 0, 0.3031], ["S", "3a", 0, 0, 0.4181], ["S", "3a", 0, 0, 0.6901], ["S", "3a", 0, 0, 0.8051], ["S", "3a", 0, 0, 0.9237]]}}, "values": {"formation_energy_eV_per_atom": -0.496, "energy_above_hull_meV_per_atom": 42, "cohesive_energy_eV_per_atom": 3.37, "band_gap_eV": 1.16, "gap_is_direct": true, "least_direct_gap_eV": 1.16, "density_g_per_cm3": 6.16, "volume_Å3_per_atom": 25.2, "magnetic_order": "none", "formation_energy_with_spin_orbit_eV_per_atom": -0.401, "band_gap_with_spin_orbit_eV": 0.57, "least_direct_gap_with_spin_orbit_eV": 0.57, "dimensions_of_bonding": 2, "is_polar": true, "nearest_neighbours_Å": {"In–S": 2.56, "Bi–S": 2.71}, "neighbours": {"Bi1, Bi2 and Bi3": "6 S at 2.71 to 2.97 Å [BiS₆ octahedron, angles 84 to 94°]", "In": "6 S (3 at 2.56 and 3 at 2.85 Å)", "S1, S3 and S4": "3 Bi at 2.71 to 2.72 Å", "S2": "3 In at 2.85 Å and 3 Bi at 2.97 Å", "S5": "6 Bi (3 at 2.96 and 3 at 2.97 Å)", "S6": "3 In at 2.56 Å"}, "shortest_distances_of_other_pairs_Å": {"Bi–Bi": 3.96, "In–In": 3.96}, "lowest_mixture_of_other_formulas": [{"formula": "Bi2S3", "space_group": "Pnma", "share_of_atoms": 0.5, "formation_energy_eV_per_atom": -0.454, "structure_is_from": "the Materials Project"}, {"formula": "BiInS3", "space_group": "Pnma", "share_of_atoms": 0.5, "formation_energy_eV_per_atom": -0.623, "structure_is_by_analogy": true}], "energy_above_that_mixture_meV_per_atom": 42}, "notes_on_the_results": {"notes": ["DFT reaches this structure both by itself and after a learned potential has taken the relaxation's first steps. No distortion of lower symmetry was looked for, except any that an order of spins or orbitals brings, so the crystal may be unstable against one.", "The crystal's relaxation moved far from the starting structure.", "Through its 6 S, Bi1 shares edges with 6 Bi and 3 In, and corners with 3 In. Through their 6 S, Bi2 and Bi3 each share edges with 9 Bi, and corners with 3 Bi (Bi–S–Bi 180°). Through its 6 S, In shares edges with 3 Bi and 6 In, and corners with 3 Bi.", "The strongest bonds, judged by their lengths, form layers, and the shortest contact between those is S–S at 3.63 Å.", "Another structure of this formula, one from Alexandria in space group Cmc2_1, lies 19 meV per atom above the crystal.", "No moments survive from a start with parallel spins.", "The band gap is direct, at the zone-boundary point k = (0, 0, 1.5). Here k is in the reciprocal axes of the conventional cell."]}, "run_times": {"relaxation_and_ground_state": ["r²SCAN+rVV10 single point, 3 runs (10 atoms): from 6 s (25 k-points) to 18 s (49 k-points, spin-polarised) on 4 vCPUs, summing to 41 s.", "r²SCAN+rVV10 relaxation, 4 runs (10 atoms): from 9 s (25 k-points, 6 steps) to 12 s (196 k-points, 2 steps) on 4 vCPUs (Intel Xeon 6975P-C), summing to 40 s.", "r²SCAN+rVV10 single point with band energies, 3 runs (10 atoms, 49 k-points): from 8 s (bands at 6 k-points) to 17 s (bands at 42 k-points) on 4 vCPUs (AMD EPYC), summing to 38 s.", "r²SCAN+rVV10+SOC single point with band energies, 2 runs (10 atoms, 25 k-points): 7 s (bands at 9 k-points) and 11 s (with a search for the band edges over many further k-points) on 16 vCPUs (AMD EPYC).", "Together these used 13 vCPU-minutes."]}}